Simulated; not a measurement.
{"formula": "GaCrMoO6", "space_group": "P4_2nm", "property": "infrared spectrum", "method": {"name": "r²SCAN+U (U = 1 eV on Cr and 2.7 eV on Mo), from the harmonic vibrations at Γ and the Born charges, with those charges from Berry phases, and with the electronic permittivity in HSE06", "program": "dft", "known_error": "In our tests of r²SCAN on 200 measured infrared and Raman lines of 41 crystals, half of the frequencies were within 1.6% and nine in ten within 7%, soft ones worst, but no intensity was compared with a measurement; none of those tests was on a magnet."}, "notes": ["In our tests HSE06's electronic permittivity was 5% below the measured one in MnO, and 7 to 25% below PBEsol+U's in four oxides.", "By symmetry, the optical modes are 3B1 + 9B2, seen in Raman spectra alone; 8A1 + 14E, seen in both Raman and infrared spectra; and 3A2, seen in neither.", "Only a few kinds of bond are examined in naming a mode's motion, so it may also stretch others.", "The lines are at their harmonic, transverse frequencies. Stability away from Γ wasn't calculated. Intensities are areas, averaged over directions and for a mole of the formula as it's written. A relative one has the largest as 100, and is null where symmetry forbids the line. Brackets give the direction of the field that is absorbed. Only the main shares of the kinetic energy are given.", "The remaining notes are on the crystal's structure and ground state.", "In our tests on oxides, the gap in r²SCAN with a U missed measured ones by 0.5 eV on average, and was about as often too wide as too narrow.", "r²SCAN+U can choose the wrong magnetic order, or give one to a crystal that really has none."], "structure": {"cell": {"a": 4.579, "c": 8.869}, "sites": [["Ga", "2a", 0, 0, 0], ["Cr", "2a", 0, 0, 0.3293], ["Mo", "2a", 0, 0, 0.6635], ["O", "4c", 0.1948, 0.1948, 0.8256], ["O", "4c", 0.1956, 0.1956, 0.5043], ["O", "4c", 0.2001, 0.2001, 0.1641]], "relaxed_in": "r²SCAN+U (U = 1 eV on Cr and 2.7 eV on Mo)", "starting_structure": "a calculated one from the Alexandria database"}, "values": {"infrared_active_lines": 22, "strongest_line_cm-1": 552, "its_intensity_km_per_mol": 2637, "total_intensity_km_per_mol": 13714, "highest_polar_longitudinal_frequency_cm-1": 811, "lines": [{"frequency_cm-1": 75, "symmetry": "E (⊥ c)", "relative_intensity": 0, "raman_active": true, "kinetic_energy": "Mo 51%, Ga 39%"}, {"frequency_cm-1": 146, "symmetry": "B1", "relative_intensity": null, "raman_active": true, "kinetic_energy": "O 100%"}, {"frequency_cm-1": 174, "symmetry": "E (⊥ c)", "relative_intensity": 2, "raman_active": true, "kinetic_energy": "Ga 38%, Cr 36%, O 17%"}, {"frequency_cm-1": 187, "symmetry": "B2", "relative_intensity": null, "raman_active": true, "kinetic_energy": "Ga 48%, Mo 28%, Cr 17%"}, {"frequency_cm-1": 215, "symmetry": "E (⊥ c)", "relative_intensity": 16, "raman_active": true, "kinetic_energy": "Ga 69%, O 17%"}, {"frequency_cm-1": 243, "symmetry": "A2", "relative_intensity": null, "raman_active": false, "kinetic_energy": "O 100%"}, {"frequency_cm-1": 257, "symmetry": "A2", "relative_intensity": null, "raman_active": false, "kinetic_energy": "O 100%"}, {"frequency_cm-1": 261, "symmetry": "B2", "relative_intensity": null, "raman_active": true, "kinetic_energy": "Mo 54%, O 23%, Ga 17%"}, {"frequency_cm-1": 280, "symmetry": "E (⊥ c)", "relative_intensity": 60, "raman_active": true, "kinetic_energy": "Mo 48%, O 44%"}, {"frequency_cm-1": 286, "symmetry": "E (⊥ c)", "relative_intensity": 0, "raman_active": true, "kinetic_energy": "O 59%, Cr 28%"}, {"frequency_cm-1": 296, "symmetry": "A1 (∥ c)", "relative_intensity": 40, "raman_active": true, "kinetic_energy": "Ga 71%, O 21%", "motion": "stretches Ga–O"}, {"frequency_cm-1": 299, "symmetry": "E (⊥ c)", "relative_intensity": 68, "raman_active": true, "kinetic_energy": "O 63%"}, {"frequency_cm-1": 325, "symmetry": "A1 (∥ c)", "relative_intensity": 66, "raman_active": true, "kinetic_energy": "Mo 63%, O 29%"}, {"frequency_cm-1": 331, "symmetry": "B2", "relative_intensity": null, "raman_active": true, "kinetic_energy": "Cr 55%, Ga 25%, O 20%"}, {"frequency_cm-1": 339, "symmetry": "E (⊥ c)", "relative_intensity": 8, "raman_active": true, "kinetic_energy": "O 63%, Cr 27%"}, {"frequency_cm-1": 348, "symmetry": "E (⊥ c)", "relative_intensity": 11, "raman_active": true, "kinetic_energy": "O 53%, Cr 29%"}, {"frequency_cm-1": 365, "symmetry": "B1", "relative_intensity": null, "raman_active": true, "kinetic_energy": "O 100%"}, {"frequency_cm-1": 386, "symmetry": "A1 (∥ c)", "relative_intensity": 61, "raman_active": true, "kinetic_energy": "Cr 69%, O 30%"}, {"frequency_cm-1": 400, "symmetry": "E (⊥ c)", "relative_intensity": 6, "raman_active": true, "kinetic_energy": "O 82%, Cr 16%", "motion": "stretches Ga–O"}, {"frequency_cm-1": 416, "symmetry": "B1", "relative_intensity": null, "raman_active": true, "kinetic_energy": "O 100%"}, {"frequency_cm-1": 430, "symmetry": "B2", "relative_intensity": null, "raman_active": true, "kinetic_energy": "O 94%", "motion": "stretches Ga–O"}, {"frequency_cm-1": 444, "symmetry": "A2", "relative_intensity": null, "raman_active": false, "kinetic_energy": "O 100%"}, {"frequency_cm-1": 451, "symmetry": "E (⊥ c)", "relative_intensity": 1, "raman_active": true, "kinetic_energy": "O 90%"}, {"frequency_cm-1": 497, "symmetry": "E (⊥ c)", "relative_intensity": 29, "raman_active": true, "kinetic_energy": "O 95%", "motion": "stretches Ga–O"}, {"frequency_cm-1": 509, "symmetry": "A1 (∥ c)", "relative_intensity": 0, "raman_active": true, "kinetic_energy": "O 95%", "motion": "stretches Ga–O"}, {"frequency_cm-1": 526, "symmetry": "B2", "relative_intensity": null, "raman_active": true, "kinetic_energy": "O 92%", "motion": "stretches Ga–O"}, {"frequency_cm-1": 527, "symmetry": "E (⊥ c)", "relative_intensity": 2, "raman_active": true, "kinetic_energy": "O 92%", "motion": "stretches Mo–O"}, {"frequency_cm-1": 549, "symmetry": "A1 (∥ c)", "relative_intensity": 0, "raman_active": true, "kinetic_energy": "O 99%"}, {"frequency_cm-1": 552, "symmetry": "E (⊥ c)", "relative_intensity": 100, "raman_active": true, "kinetic_energy": "O 95%", "motion": "stretches Mo–O"}, {"frequency_cm-1": 619, "symmetry": "B2", "relative_intensity": null, "raman_active": true, "kinetic_energy": "O 88%", "motion": "stretches Ga–O"}, {"frequency_cm-1": 625, "symmetry": "E (⊥ c)", "relative_intensity": 29, "raman_active": true, "kinetic_energy": "O 94%", "motion": "stretches Mo–O and Ga–O"}, {"frequency_cm-1": 637, "symmetry": "A1 (∥ c)", "relative_intensity": 5, "raman_active": true, "kinetic_energy": "O 99%", "motion": "stretches Mo–O"}, {"frequency_cm-1": 657, "symmetry": "B2", "relative_intensity": null, "raman_active": true, "kinetic_energy": "O 94%", "motion": "stretches Mo–O"}, {"frequency_cm-1": 674, "symmetry": "A1 (∥ c)", "relative_intensity": 15, "raman_active": true, "kinetic_energy": "O 96%", "motion": "stretches Mo–O"}, {"frequency_cm-1": 766, "symmetry": "B2", "relative_intensity": null, "raman_active": true, "kinetic_energy": "O 82%, Mo 16%", "motion": "stretches Mo–O"}, {"frequency_cm-1": 811, "symmetry": "A1 (∥ c)", "relative_intensity": 0, "raman_active": true, "kinetic_energy": "O 100%", "motion": "stretches Mo–O"}, {"frequency_cm-1": 824, "symmetry": "B2", "relative_intensity": null, "raman_active": true, "kinetic_energy": "O 99%", "motion": "stretches Mo–O"}]}, "ground_state": {"method": "r²SCAN+U", "program": "dft", "energy_above_hull_meV_per_atom": 45, "magnetic_order": "antiferromagnetic"}, "notes_on_the_results": {"notes": ["The Born charges, as means over directions and each element's atoms, are 3.95 for Ga, 3.59 for Cr, 8.41 for Mo and −2.66 for O. A line's dipole needn't follow from the mean Born charges, since their principal values run from 2.71 to 4.04 for Cr and from −4.91 to −1.17 for O."]}, "run_times": {"this_property": ["r²SCAN+U finite-difference Γ-point phonons with their ground state (36 atoms, 75 k-points, spin-polarised): 17 min on 16 vCPUs (Intel Xeon).", "r²SCAN+U single point with Berry-phase polarisation, 22 runs (36 atoms, 6×6×6 k-mesh, spin-polarised): 35 s to 6.0 min each on 16 vCPUs, summing to 61 min.", "HSE06 single point (36 atoms, 32 k-points, spin-polarised): 2.4 min on 16 vCPUs (Intel Xeon).", "HSE06 DFPT permittivity and Born charges with their ground state (36 atoms, 32 k-points, further k-points of its own for the field's response, spin-polarised): 16 min on 32 vCPUs (Intel Xeon).", "Together these used 30 vCPU-hours."]}}